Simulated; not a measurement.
{"formula": "LaCu2GeSi", "space_group": "I4mm", "property": "electric field gradients and quadrupole couplings", "method": {"name": "r²SCAN", "program": "dft", "known_error": "In our tests on 74 crystals, 83 quadrupole couplings of various elements lay typically 10% from the measured ones, and within 25% four times in five, though small ones can be far off."}, "notes": ["The gradients are for atoms at rest. Vzz is the tensor's principal value of largest size. A coupling is the size of eQVzz/h, for the isotope's tabulated quadrupole moment Q (Stone, IAEA, INDC(NDS)-0833, 2021)."], "caution": "Some of these results are doubtful; see the notes after them.", "values": {"sites": {"La": {"Vzz_1e21_V_per_m2": 2.64, "asymmetry": 0.0, "isotope": "139La", "quadrupole_coupling_size_MHz": 13.1, "highest_NQR_line_MHz": 2.81}, "Cu": {"Vzz_1e21_V_per_m2": -1.23, "asymmetry": 0.11, "Vzz_axis": "along c", "isotope": "63Cu", "quadrupole_coupling_size_MHz": 6.56, "highest_NQR_line_MHz": 3.29}, "Ge": {"Vzz_1e21_V_per_m2": 6.12, "asymmetry": 0.0, "isotope": "73Ge", "quadrupole_coupling_size_MHz": 29.0, "highest_NQR_line_MHz": 4.84}, "Si": {"Vzz_1e21_V_per_m2": 2.91, "asymmetry": 0.0}}}, "structure": {"cell": {"a": 4.188, "c": 10.002}, "sites": [["La", "2a", 0, 0, 0], ["Cu", "4b", 0, 0.5, 0.2454], ["Ge", "2a", 0, 0, 0.378], ["Si", "2a", 0, 0, 0.6272]], "relaxed_in": "r²SCAN", "starting_structure": "a calculated one from the Open Quantum Materials Database"}, "ground_state": {"method": "r²SCAN", "program": "dft", "energy_above_hull_meV_per_atom": 0, "magnetic_order": "none"}, "notes_on_the_results": {"notes": ["By Löwdin's projections, Cu's d orbitals hold 9.69 electrons, and dxy + dx²−y² − (dxz + dyz)/2 − dz² is +0.02, with z along the axis of Vzz. These counts move charge from anions to cations, so they compare only between sites with like neighbours, and to about 0.03 electron. A positive imbalance makes Vzz more positive, but uneven p orbitals, which aren't counted, often outweigh it.", "At La, Ge and Si, a coarser mesh of k-points may change the gradient by up to a quarter, or by 0.04 × 10²¹ V/m² where it is small."]}, "run_times": {"this_property": ["r²SCAN single point with electric field gradients, 2 runs (5 atoms): 28 s (2,025 k-points) and 51 s (4,608 k-points) on 4 vCPUs (AMD EPYC).", "r²SCAN single point (5 atoms, 972 k-points): 20 s on 4 vCPUs (AMD EPYC).", "Together these used 6.6 vCPU-minutes."]}}